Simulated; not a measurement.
{"formula": "CoO2", "space_group": "C2/m", "property": "relaxed structure and formation energy", "method": {"name": "r²SCAN+U (U = 2.3 eV on Co)", "program": "dft", "known_error": "On oxides and halides with a U in our tests, it missed measured formation enthalpies by 0.03 eV per atom and volumes by 1% on average. Its competing phases and elements may have used any of our builds. Put on one zero, their energies agreed within 0.13 meV per atom in nine of ten, but about one magnetic run in fifty ended in another state."}, "notes": ["A learned potential took the relaxation's first steps, and DFT finished it. No distortion of lower symmetry was looked for, except any that an order of spins or orbitals brings, so the crystal may be unstable against one.", "The hull is built from a list of measured and predicted phases of these elements, in the same method. Most of those were relaxed by a learned potential and then loosely by DFT, which in a few left the potential's cell as it was.", "The energies of the metals with a U, and of O₂, F₂ and Cl₂, each have a shift that is fitted to measured formation enthalpies.", "A label such as Co1 counts that element's sites, in the structure's order.", "The formation energy is relative to Co's fitted energy and O₂'s fitted energy.", "In our tests on oxides, the gap in r²SCAN with a U missed measured ones by 0.5 eV on average, and was about as often too wide as too narrow.", "r²SCAN+U can choose the wrong magnetic order, or give one to a crystal that really has none."], "caution": "Some of these results are doubtful; see the notes after them.", "values": {"formation_energy_eV_per_atom": -0.859, "energy_above_hull_meV_per_atom": 159, "band_gap_eV": 1.15, "gap_is_direct": false, "least_direct_gap_eV": 1.19, "density_g_per_cm3": 4.81, "volume_Å3_per_atom": 10.46, "magnetic_order": "antiferromagnetic", "kind_of_order_is_decided_in_this_method": true, "net_moment_μB_per_formula_unit": 0.0, "dimensions_of_bonding": 3, "is_polar": false, "nearest_neighbours_Å": {"Co–O": 1.8}, "neighbours": {"Co1": "6 O (1 at 1.81, 3 at 1.85 and 2 at 1.88 Å) [CoO₆ octahedron, angles 80 to 100°]", "Co2": "6 O (1 at 1.80, 3 at 1.85 and 2 at 1.88 Å) [CoO₆ octahedron, angles 80 to 100°]", "O1": "3 Co (1 at 1.81 and 2 at 1.85 Å)", "O2": "3 Co (1 at 1.85 and 2 at 1.88 Å)", "O3": "3 Co (1 at 1.85 and 2 at 1.88 Å)", "O4": "3 Co (1 at 1.80 and 2 at 1.85 Å)"}, "shortest_distances_of_other_pairs_Å": {"Co–Co": 2.82}, "lowest_mixture_of_other_formulas": [{"formula": "Co3O4", "space_group": "Fd-3m", "share_of_atoms": 0.778, "formation_energy_eV_per_atom": -1.309, "structure_is_from": "the Materials Project"}, {"formula": "O2", "share_of_atoms": 0.222}], "energy_above_that_mixture_meV_per_atom": 159}, "measured": ["Measured on CoO2 (Cm): volume 10.12 Å³/atom (diffraction)."], "structure": {"cell": {"a": 13.177, "b": 2.846, "c": 9.238, "beta": 133.54}, "sites": [["Co", "4i", 0.1486, 0, 0.4803], ["Co", "4i", 0.3363, 0, 0.182], ["O", "4i", 0.0408, 0, 0.7162], ["O", "4i", 0.2924, 0, 0.9439], ["O", "4i", 0.3402, 0, 0.6413], ["O", "4i", 0.3478, 0, 0.3879]], "relaxed_in": "r²SCAN+U (U = 2.3 eV on Co)", "before_relaxation": {"source": "a calculated one from the Materials Project", "space_group": "I4/m", "cell": {"a": 9.401, "c": 2.819}, "sites": [["Co", "8h", 0.1509, 0.3332, 0], ["O", "8h", 0.0421, 0.6611, 0], ["O", "8h", 0.298, 0.6548, 0]]}}, "notes_on_the_results": {"notes": ["The crystal's relaxation began in space group I4/m with 12 atoms in the primitive cell, and didn't keep that symmetry.", "Through its 6 O, each Co shares edges with 4 Co, and corners with 4 Co (Co–O–Co 129 to 130°).", "Another structure of this formula, one from our own calculations in space group Pnnm, lies 30 meV per atom below the crystal. That structure has a formation energy of −0.890 eV per atom and 8.4 Å³ per atom, and is listed with 6 atoms in its primitive cell. On its own mesh of k-points, that structure's gap is zero in r²SCAN+U (a full calculation may find another magnetic order, and a gap that differs by about 1 eV).", "Another structure of this formula, in space group P-3m1, lies 30 meV per atom above the crystal.", "Occupations of the d shells' natural orbitals, out of 1 for each spin, with U = 2.3 eV on Co: Co2, majority 0.99 × 3, 0.52, 0.51 and minority 0.99, 0.97, 0.44, 0.39, 0.28; Co1, majority 0.99 × 2, 0.98, 0.53, 0.50 and minority 0.99, 0.98, 0.45, 0.39, 0.28.", "The electrons with a U may settle in several states, and this is the lowest that a search found in this cell.", "The band gap is indirect, from a point near k = (0.03, 0.38, −0.03) to a point near k = (0, 0.43, 0.48). The least direct gap lies at a point near k = (0.11, 0.44, 0.33). Here k is in the reciprocal axes of the conventional cell."]}, "run_times": {"relaxation_and_ground_state": ["r²SCAN+U single point, 25 runs: from 7 s (12 atoms, 48 k-points, spin-polarised, light settings) to 55 s (12 atoms, 324 k-points, spin-polarised) on 4 vCPUs, summing to 8.8 min.", "r²SCAN+U single point, 2 runs (spin-polarised): 3 s (12 atoms, 320 k-points) and 3 s (24 atoms, 96 k-points, light settings) on one H100 GPU.", "r²SCAN+U single point, 4 runs (24 atoms, spin-polarised, light settings): from 7 s (48 k-points) to 24 s (80 k-points) on 16 vCPUs, summing to 60 s.", "r²SCAN+U search for the lowest filling of the orbitals, 4 runs (12 atoms, 24 k-points, spin-polarised, light settings): 20 s to 2.2 min each on 4 vCPUs, summing to 3.8 min.", "r²SCAN+U relaxation, 7 runs (12 atoms, spin-polarised): from 16 s (135 k-points, 3 steps) to 3.7 min (324 k-points, 10 steps) on 4 vCPUs, summing to 6.9 min.", "r²SCAN+U single point with band energies (12 atoms, 324 k-points, bands at 170 k-points, spin-polarised): 18 s on 16 vCPUs (AMD EPYC).", "r²SCAN+U single point with band energies, 2 runs (12 atoms, 324 k-points, spin-polarised): 32 s (bands at 15 k-points) and 42 s (bands at 58 k-points) on 4 vCPUs.", "Together these used 1.7 vCPU-hours and 7 s of an H100."]}}